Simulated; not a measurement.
{"material": "amorphous HfO₂", "defect": "Al in place of Hf", "method": "These results are calculated by density functional theory, in the hybrid HSE06 unless a key names another functional. The film is modelled by 6 periodic cells, with no surface, which were chosen from 12 for a low energy and a wide gap. First the learned potential PET-MAD-S 1.6 quenched them from the melt at about 70 K/ps, with springs to keep hot anions from pairing. r²SCAN then aged each by keeping whichever of over 100 local disturbances lowered it, and r²SCAN+rVV10 relaxed it to zero stress. Plain r²SCAN then relaxed its atoms once more. Each site is a random Hf atom of a cell. The film only relaxes about the defect, and isn't melted or annealed with it, so an impurity that was there during growth may be bonded otherwise. Our plane-wave PAW DFT code relaxed each charge at fixed volume and spin, first in r²SCAN (500 eV) from distorted starts and from the neighbouring charges' structures, and then in HSE06 (450 eV) from the best of those, at Γ. Spin–orbit coupling and zero-point motion are left out. Charged cells have Kumagai and Oba's correction, and vertical levels that of Gake et al., both in our own code, with the film's dielectric constants from perturbation theory in r²SCAN, at Γ in one to three of its cells.", "known_error": "In our tests, mostly on vacancies, H and main-group guests in oxides and nitrides, a site's thermodynamic level in HSE06 moved by 0.05 eV in VASP at the same structures (root mean square), by 0.2 in a cell four times as large, and by 0.2 with 60% more starts, which moved a mean of six sites by 0.1. Most hardly moved, and a few by 1 eV or more. Those starts moved HSE06's vertical levels by 0.4 eV, and formation energies in both HSE06 and r²SCAN by 0.2, apart from two sites in Si₃N₄. Where we compared them, HSE06's gaps of such cells lay from about 1.5 eV under measured ones (SiO₂ and AlN) to about 1 over (Nb₂O₅), so whether a level near an edge is in a real film's gap isn't settled.", "check_against_measurements": "In HSE06, eleven vertical levels in amorphous oxides were 0.9 eV from measured absorption, photoemission and detrapping energies (root mean square), which misses our bar of 0.6, though an absorption also has the attraction that these leave out. The error in a change was 1.2 eV, against 2.1 for predicting none. HSE06's thermodynamic levels in two silicate glasses failed against redox potentials in melts: under 80% of pairs were in order, and changes were worse than predicting none. A melt compensates each charge and these cells don't, and the errors follow the defect's charge, by about 1 eV for each unit.", "definitions": "A level is the Fermi level at which two relaxed charges are equal in energy, whatever barrier lies between them. A vertical level keeps the atoms of its first charge, and has no attraction between electron and hole. Each method's edges are its own highest filled and lowest empty levels of the same cell with nothing added. They can be tail states, and they and the film's own traps can lie on the miscoordinated atoms that a fast quench leaves. U is the level at which a charge gains an electron less that at which it loses one. It is given only at sites where every carrier is on or beside the defect, and the spin on the Al changes in both steps with no bond between anions made or broken, so its mean needn't be the difference of the mean levels. A carrier counts as spread if under about half of it lies in a sphere of 15 atoms' volume. So small a cell can't hold a shallow, hydrogen-like state. A state with no unpaired electron is spin-restricted. Each method has its own state of each charge, which is the lowest that it found, except that one with a spread carrier has to be 0.7 eV lower to count, and one with a carrier trapped elsewhere 0.5 eV. Charges that weren't tried can be lower, as the film itself can trap further carriers. A bond is any contact within 0.45 Å of the covalent radii's sum that no third atom bridges at over 80°. Formation energies have the Fermi level at the method's own valence edge, and exchange atoms with fcc Al and hcp Hf. They leave out what the glass itself gained, where undoing the defect shows a gain. If the Al held all the change, its formal valence would be the charge plus 4. An atom's spin or share is that in its Voronoi cell.", "charges_tried": ["0", "−1"], "site": "3 of 6", "place_angstrom": [4.48, 10.11, 9.85], "bonds_of_the_Hf_that_was_there_in_r2scan": "O at 1.98, O at 2.01, O at 2.03, O at 2.06, O at 2.13, O at 2.68 Å", "the_host_cells_atoms_by_number_of_bonds_in_r2scan": {"Hf": {"5": 1, "6": 13, "7": 21, "8": 1}, "O": {"2": 1, "3": 49, "4": 21, "5": 1}}, "structure_before_relaxing_made_from_the_r2scan_host": {"lattice_angstrom": [[10.938, -0.028, -0.03], [-0.025, 11.198, -0.152], [-0.032, -0.155, 10.97]], "positions_angstrom": {"Hf1": [6.68, 6.66, 3.52], "Hf2": [5.98, 1.16, 1.39], "Hf3": [10.53, 9.28, 6.73], "Hf4": [8.79, 0.35, 9.76], "Hf5": [5.12, 8.15, 1.07], "Hf6": [5.06, 5.29, 9.14], "Hf7": [2.03, 9.23, 1.51], "Hf8": [10.78, 1.2, 7.3], "Hf9": [0.88, 11.02, 4.26], "Hf10": [2.1, 4.07, 8.31], "Hf11": [7.64, 8.37, 9.2], "Hf12": [6.44, 10.15, 6.79], "Hf13": [2.28, 2.23, 1.56], "Hf14": [10.41, 8.07, 0.11], "Hf15": [1.04, 5.84, 5.53], "Hf16": [5.57, 2.1, 8.78], "Hf17": [10.15, 6.3, 8.27], "Hf18": [4.31, 5.18, 5.21], "Hf19": [4.87, 4.41, 1.29], "Hf20": [6.79, 6.37, 6.71], "Hf21": [10.22, 4.42, 2.96], "Hf22": [9.7, 7.99, 3.35], "Hf23": [2.2, 5.89, 10.92], "Hf24": [1.15, -0.02, 10.28], "Hf25": [7.17, 3.62, 3.73], "Hf26": [3.73, 8.35, 4.34], "Hf27": [1.99, 2.65, 5.27], "Hf28": [8.8, 1.16, 4.87], "Hf29": [8.14, 5.59, 0.51], "Hf30": [3.17, 10.43, 6.83], "Hf31": [6.45, 10.24, 3.34], "Hf32": [9.12, 10.87, 1.59], "Hf33": [5.0, 1.33, 5.14], "Hf34": [8.44, 3.49, 8.12], "Hf35": [10.64, 3.07, 10.77], "O36": [4.13, 3.11, 4.81], "O37": [10.12, 0.3, 3.44], "O38": [2.72, 10.81, 8.86], "O39": [5.93, 8.7, 10.24], "O40": [3.45, 8.84, 10.97], "O41": [2.77, 8.72, 6.07], "O42": [6.44, 3.84, 8.11], "O43": [6.55, 6.6, 8.76], "O44": [6.88, 2.2, 5.1], "O45": [9.47, 10.98, 6.2], "O46": [2.85, 4.48, 1.15], "O47": [9.28, 4.02, 1.08], "O48": [10.67, 6.25, 3.95], "O49": [9.57, 6.83, 1.56], "O50": [7.49, 10.39, 8.51], "O51": [5.23, 0.78, 10.31], "O52": [7.72, 0.53, 11.42], "O53": [2.3, 9.81, 3.5], "O54": [0.19, 7.32, 6.65], "O55": [2.79, 6.46, 4.64], "O56": [10.61, 10.83, 8.56], "O57": [3.47, 7.97, 2.3], "O58": [5.57, 10.28, 1.34], "O59": [8.95, 9.64, -0.3], "O60": [5.37, 0.91, 7.2], "O61": [8.14, 7.46, 4.57], "O62": [7.1, 8.33, 7.02], "O63": [10.7, 9.17, 4.68], "O64": [1.09, 4.36, 10.06], "O65": [9.1, 3.02, 3.86], "O66": [0.47, 6.8, 9.77], "O67": [8.19, 9.33, 2.62], "O68": [4.89, 10.07, 5.2], "O69": [5.29, 7.09, 5.11], "O70": [1.27, 7.32, 1.15], "O71": [0.41, 4.92, 7.39], "O72": [1.51, 1.97, 10.61], "O73": [8.54, 5.43, 7.22], "O74": [4.37, 6.29, 0.14], "O75": [7.69, 0.67, 2.88], "O76": [10.01, 2.09, 9.04], "O77": [4.01, 3.38, 8.98], "O78": [9.32, 4.5, 9.63], "O79": [0.77, 4.07, 4.46], "O80": [5.13, 5.16, 3.13], "O81": [9.46, 8.28, 8.15], "O82": [4.26, 2.41, 1.27], "O83": [7.54, 1.86, 9.11], "O84": [6.68, 6.8, 1.4], "O85": [0.9, 9.48, -0.3], "O86": [7.26, 10.9, 5.1], "O87": [6.61, 5.03, 5.09], "O88": [9.15, 2.34, 6.62], "O89": [2.61, 4.49, 6.27], "O90": [5.66, 8.41, 3.12], "O91": [1.95, 1.58, 3.46], "O92": [3.05, 0.81, 5.67], "O93": [2.23, 11.33, 0.97], "O94": [5.2, 0.71, 3.31], "O95": [0.23, 1.56, 5.35], "O96": [3.02, 5.78, 8.99], "O97": [1.09, 10.68, 6.47], "O98": [4.92, 5.58, 7.08], "O99": [10.31, 0.84, 0.31], "O100": [0.56, 3.38, 1.78], "O101": [10.72, 9.29, 1.93], "O102": [6.3, 4.62, -0.23], "O103": [8.11, 5.24, 2.87], "O104": [4.79, 9.66, 7.92], "O105": [6.48, 3.09, 1.97], "O106": [8.74, 6.89, 10.13], "O107": [1.59, 2.31, 7.4], "Al108": [4.48, 10.11, 9.85]}}, "gap_in_hse06_ev": 5.76, "gap_in_r2scan_ev": 4.62, "levels": [{"charges": "0/−1", "above_valence_edge_in_hse06_ev": 0.98, "below_conduction_edge_in_hse06_ev": 4.78, "above_valence_edge_in_r2scan_ev": 0.36, "notes_on_hse06": ["Here a carrier lies mainly on the film's atoms beyond the defect's first neighbours at charge 0, in a trap that the film has anyway or that the defect made."]}], "states_in_hse06": [{"charge": "0", "unpaired_electrons": 1, "carriers": "some trapped elsewhere in the film", "lowest_of_the_charges_tried_at_fermi_levels": "below 0.98 eV", "formation_energy_in_r2scan_ev": 3.7, "bonds_of_the_added_Al": "O at 1.80, O at 1.81, O at 1.85, O at 1.96, O at 2.00 Å", "atoms_with_most_spin": [{"atom": "O58", "spin": 0.55, "from_the_added_atom_angstrom": 2.9, "bonds": "Hf at 2.12, Hf at 2.18, Hf at 2.23 Å"}, {"atom": "O39", "spin": 0.37, "from_the_added_atom_angstrom": 2.0, "bonds": "Al at 2.00, Hf at 2.09, Hf at 2.13 Å"}], "unpaired_electrons_tried_in_either_method": [1], "starts": {"HSE06": 3, "r²SCAN": 9}, "largest_force_ev_per_angstrom": 0.017, "relaxed_positions_of_atoms_that_moved_over_0.15_angstrom": {"Hf31": [6.63, 10.18, 3.39], "O39": [5.96, 8.98, 10.33], "O40": [3.57, 9.11, 10.98], "O51": [5.16, 0.56, 10.28], "O58": [5.81, 10.2, 1.31], "O93": [2.08, 11.37, 1.02], "O94": [5.22, 0.51, 3.22]}}, {"charge": "−1", "unpaired_electrons": 0, "lowest_of_the_charges_tried_at_fermi_levels": "above 0.98 eV", "formation_energy_in_r2scan_ev": 4.06, "correction_included_in_hse06_ev": 0.37, "bonds_of_the_added_Al": "O at 1.80, O at 1.81, O at 1.86, O at 1.92, O at 2.02 Å", "unpaired_electrons_tried_in_either_method": [0], "starts": {"HSE06": 1, "r²SCAN": 7}, "largest_force_ev_per_angstrom": 0.023, "relaxed_positions_of_atoms_that_moved_over_0.15_angstrom": {"Hf5": [5.17, 8.3, 1.02], "Hf16": [5.49, 1.98, 8.87], "O39": [5.89, 8.85, 10.16], "O40": [3.57, 9.15, 10.99], "O51": [5.16, 0.51, 10.28], "O58": [5.82, 10.24, 1.46], "O93": [2.08, 11.37, 1.03], "Al108": [4.45, 10.04, 9.7]}}]}